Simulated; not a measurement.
{"formula": "K5NaO3", "space_group": "C2/m", "property": "relaxed structure and formation energy", "method": {"name": "r²SCAN", "program": "dft", "known_error": "On oxides and halides in our tests, it missed measured formation enthalpies by 0.07 eV per atom and volumes by 1% on average. Its competing phases and elements may have used any of our builds. Put on one zero, their energies agreed within 0.13 meV per atom in nine of ten, but about one magnetic run in fifty ended in another state."}, "notes": ["A learned potential took the relaxation's first steps, and DFT finished it. No distortion of lower symmetry was looked for, except any that an order of spins or orbitals brings, so the crystal may be unstable against one.", "The hull is built from a list of measured and predicted phases of these elements, in the same method. Most of those were relaxed by a learned potential and then loosely by DFT, which in a few left the potential's cell as it was.", "A label such as K1 counts that element's sites, in the structure's order.", "The formation energy is relative to bcc K, bcc Na and O₂ molecules.", "Our list of phases has no other structure of this formula, so none was compared."], "structure": {"cell": {"a": 11.659, "b": 8.61, "c": 8.834, "beta": 107.68}, "sites": [["K", "4g", 0, 0.3026, 0], ["K", "4i", 0.2283, 0, 0.0558], ["K", "4i", 0.46, 0, 0.6458], ["K", "8j", 0.1892, 0.1792, 0.6347], ["Na", "4i", 0.0822, 0, 0.2889], ["O", "2a", 0, 0, 0], ["O", "2c", 0, 0, 0.5], ["O", "4i", 0.296, 0, 0.3756], ["O", "4i", 0.3399, 0, 0.8435]], "relaxed_in": "r²SCAN", "before_relaxation": {"source": "a calculated one from the Alexandria database", "space_group": "C2/m", "cell": {"a": 11.779, "b": 8.782, "c": 9.106, "beta": 108.52}, "sites": [["K", "4g", 0, 0.3033, 0], ["K", "4i", 0.2278, 0, 0.0491], ["K", "4i", 0.4527, 0, 0.6398], ["K", "8j", 0.1824, 0.1845, 0.6465], ["Na", "4i", 0.0897, 0, 0.2933], ["O", "2a", 0, 0, 0], ["O", "2c", 0, 0, 0.5], ["O", "4i", 0.3035, 0, 0.3595], ["O", "4i", 0.339, 0, 0.8401]]}}, "values": {"formation_energy_eV_per_atom": -1.111, "energy_above_hull_meV_per_atom": 88, "cohesive_energy_eV_per_atom": 2.65, "band_gap_eV": 1.07, "gap_is_direct": false, "least_direct_gap_eV": 1.1, "density_g_per_cm3": 2.09, "volume_Å3_per_atom": 23.47, "magnetic_order": "none", "dimensions_of_bonding": 3, "is_polar": false, "nearest_neighbours_Å": {"Na–O": 2.34, "K–O": 2.55}, "neighbours": {"K1 and K2": "3 O at 2.56 to 2.69 Å [distorted KO₃ trigonal plane]", "K3": "3 O (1 at 2.55, 1 at 2.56 and 1 at 2.91 Å, the nearest two 103° apart) [KO₃, flat, with angles of 103, 114 and 143°]", "K4": "4 O (3 at 2.63 to 2.77 and 1 at 3.30 Å), 1 K at 3.09 Å and 1 Na at 3.31 Å [KO₄, with angles of 82 to 128°]", "Na": "3 O (1 at 2.34, 1 at 2.38 and 1 at 2.44 Å) [NaO₃ trigonal plane]", "O1 and O2": "2 Na at 2.34 to 2.44 Å and 4 K at 2.56 to 2.66 Å [ONa₂K₄ octahedron, angles 71 to 109°]", "O3": "1 Na at 2.38 Å and 7 K (5 at 2.56 to 2.91 and 2 at 3.30 Å)", "O4": "6 K (1 at 2.55, 3 at 2.59 and 2 at 2.63 Å) [OK₆ octahedron, angles 72 to 102°]"}, "shortest_distances_of_other_pairs_Å": {"K–K": 2.99, "K–Na": 3.05}, "lowest_mixture_of_other_formulas": [{"formula": "K2O", "space_group": "Fm-3m", "share_of_atoms": 0.833, "formation_energy_eV_per_atom": -1.167, "structure_is_from": "the Materials Project"}, {"formula": "Na2O", "space_group": "Fm-3m", "share_of_atoms": 0.167, "formation_energy_eV_per_atom": -1.356, "structure_is_from": "the Materials Project"}], "energy_above_that_mixture_meV_per_atom": 88}, "notes_on_the_results": {"notes": ["Through its 3 O, Na shares corners with 2 Na (Na–O–Na 180°). That count leaves out K.", "No moments survive from a start with parallel spins.", "The band gap is indirect, from a point near k = (0.28, 0.5, 0.29) to Γ. The least direct gap lies at Γ. Here k is in the reciprocal axes of the conventional cell.", "At its size, the gap in r²SCAN is typically 20 to 40% too narrow, by our tests, and can be under half the real one."]}, "run_times": {"relaxation_and_ground_state": ["The learned potential PET-MAD, first guess at the structure, which DFT may not use (18 atoms): 12 s on 4 vCPUs (AMD EPYC).", "r²SCAN single point (18 atoms, 24 k-points, spin-polarised): 26 s on 4 vCPUs (Intel Xeon).", "r²SCAN single point (18 atoms, 100 k-points): 5 s on 16 vCPUs (AMD EPYC).", "r²SCAN relaxation (18 atoms, 24 k-points, 5 steps): 11 s on 16 vCPUs (Intel Xeon).", "r²SCAN single point with band energies (18 atoms, 24 k-points, bands at 62 k-points): 11 s on 16 vCPUs (Intel Xeon).", "r²SCAN single point with band energies (18 atoms, 24 k-points, bands at 21 k-points): 18 s on 4 vCPUs (Intel Xeon).", "Together these used 11 vCPU-minutes."]}}